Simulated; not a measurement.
{"formula": "K2Cu2GeS4", "space_group": "P2/c", "property": "Bader charges", "method": {"name": "r²SCAN, with Bader's analysis of the density", "program": "our DFT code", "known_error": "In our tests on over 100 crystals, our DFT code's and VASP's mean charges of an element differed by 0.01 e in the median, and by about 0.3 e at most, in perchlorates, where our DFT code's match a calculation with all the electrons."}, "notes": ["A Bader charge is not an oxidation state: in a salt it's usually smaller, and in an alloy it also counts how the atoms share the space.", "Our own script averages the atoms' charges, and gives any maximum of the density on a bond between two like atoms of a non-metal or metalloid to those atoms.", "The remaining notes are on the crystal's structure and ground state.", "r²SCAN puts Cu's and Ag's filled d levels too high, so such a compound's gap is typically 0.6 to 1.1 eV too narrow, and can close."], "structure": {"cell": {"a": 7.082, "b": 5.337, "c": 11.118, "beta": 112.91}, "sites": [["K", "2a", 0, 0, 0], ["K", "2e", 0, 0.4742, 0.25], ["Cu", "4g", 0.5009, 0.2474, 0.028], ["Ge", "2f", 0.5, 0.7472, 0.25], ["S", "4g", 0.2955, 0.0313, 0.821], ["S", "4g", 0.2967, 0.4749, 0.5775]], "relaxed_in": "r²SCAN", "starting_structure": "a calculated one from the Open Quantum Materials Database"}, "values": {"mean_charges_e": {"K": 0.83, "Cu": 0.48, "Ge": 1.39, "S": -1.0}, "mean_basin_volumes_Å3": {"K": 20.5, "Cu": 13.9, "Ge": 12.7, "S": 28.0}}, "ground_state": {"method": "r²SCAN", "program": "our DFT code", "energy_above_hull_meV_per_atom": 8, "magnetic_order": "none"}, "run_times": {"this_property": ["Our DFT code, r²SCAN single point with Bader charges (18 atoms, 120 k-points): 14 s on 16 vCPUs (AMD EPYC)."]}}